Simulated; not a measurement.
{"formula": "Ca3Co2Cu2P4", "space_group": "P-3m1", "property": "electric field gradients and quadrupole couplings", "method": {"name": "r²SCAN", "program": "dft", "known_error": "In our tests on 74 crystals, none a known magnet or with a U, 83 quadrupole couplings lay typically 10% from the measured ones, but small ones can be far off, and in four salts with nearly degenerate d orbitals Fe's Mössbauer splittings were mostly 1.6 to 3 times too large."}, "notes": ["The gradients are for atoms at rest. Vzz is the tensor's principal value of largest size. A coupling is the size of eQVzz/h, for the isotope's tabulated quadrupole moment Q (Stone, IAEA, INDC(NDS)-0833, 2021). A site's number counts its element's sites in the structure's order.", "The gradients are those of the magnetic state, whose order, uneven filling of the orbitals or slight distortion can give a site a gradient or an asymmetry that the structure's symmetry forbids. Where it makes a site's atoms differ, the largest is given. An NQR line leaves out the hyperfine field of that order, which would split it.", "The remaining notes are on the crystal's structure and ground state.", "r²SCAN puts the magnetic metals Cr, Fe and Co too low in energy beside many of their compounds, so one that has been made can seem unstable, most of all where that element is among its competing phases.", "r²SCAN can give a metal moments that are too large, or that the real one lacks, and can choose the wrong order."], "caution": "The crystal's structure or ground state is in some doubt; see the notes after the results.", "values": {"sites": {"Ca1": {"Vzz_1e21_V_per_m2": -0.85, "asymmetry": 0.03, "isotope": "43Ca", "quadrupole_coupling_size_MHz": 0.836, "highest_NQR_line_MHz": 0.179}, "Ca2": {"Vzz_1e21_V_per_m2": -0.77, "asymmetry": 0.27, "isotope": "43Ca", "quadrupole_coupling_size_MHz": 0.756, "highest_NQR_line_MHz": 0.161}, "Co": {"Vzz_1e21_V_per_m2": -2.07, "asymmetry": 0.01, "isotope": "59Co", "quadrupole_coupling_size_MHz": 21.0, "highest_NQR_line_MHz": 4.51}, "Cu": {"Vzz_1e21_V_per_m2": 10.9, "asymmetry": 0.01, "Vzz_axis": "along c", "isotope": "63Cu", "quadrupole_coupling_size_MHz": 57.9, "highest_NQR_line_MHz": 28.9}, "P1": {"Vzz_1e21_V_per_m2": -0.17, "asymmetry": 0.32}, "P2": {"Vzz_1e21_V_per_m2": 0.92, "asymmetry": 0.55}}}, "structure": {"cell": {"a": 3.876, "c": 14.634}, "sites": [["Ca", "1a", 0, 0, 0], ["Ca", "2c", 0, 0, 0.2815], ["Co", "2d", "1/3", "2/3", 0.4436], ["Cu", "2d", "1/3", "2/3", 0.8586], ["P", "2d", "1/3", "2/3", 0.1384], ["P", "2d", "1/3", "2/3", 0.5915]], "relaxed_in": "r²SCAN", "starting_structure": "a calculated one from the Open Quantum Materials Database"}, "ground_state": {"method": "r²SCAN", "program": "dft", "energy_above_hull_meV_per_atom": 78, "magnetic_order": "antiferromagnetic"}, "notes_on_the_results": {"notes": ["By Löwdin's projections, Cu's d orbitals hold 9.71 electrons, and dxy + dx²−y² − (dxz + dyz)/2 − dz² is −0.05, with z along the axis of Vzz. These counts move charge from anions to cations, so they compare only between sites with like neighbours, and to about 0.03 electron. A positive imbalance makes Vzz more positive, but uneven p orbitals, which aren't counted, often outweigh it.", "At Ca1, Ca2, Co, P1 and P2, a coarser mesh of k-points may change the gradient by up to a quarter, or by 0.04 × 10²¹ V/m² where it is small.", "The remaining notes are on the crystal's structure and ground state.", "In its magnetic order, a distortion strains the crystal by up to 0.2% and shifts atoms by up to 0.04 Å, which is averaged out in the structure that is given."]}, "run_times": {"this_property": ["r²SCAN single point with electric field gradients, 2 runs (22 atoms, spin-polarised): 65 s (240 k-points) and 2.7 min (512 k-points) on 16 vCPUs (AMD EPYC).", "r²SCAN single point (22 atoms, 240 k-points, spin-polarised): 83 s on 16 vCPUs (AMD EPYC).", "Together these used 82 vCPU-minutes."]}}